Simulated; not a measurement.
{"formula": "YbMo2Al4", "space_group": "I4/mmm", "property": "orbital make-up of the electronic states", "method": {"name": "r²SCAN, with Löwdin's projections of the states", "program": "our DFT code", "known_error": "In our tests on 61 crystals, our DFT code and VASP agreed within 0.05 eV on a centre and 1 point on a share nine times in ten, but another choice of orbitals often changes a share by 10 to 60% of itself, and typically moves a centre by 0.1 eV, or by 0.3 for an early metal's d and 0.7 for a metal's p."}, "notes": ["Our DFT code projects the states on free atoms' orbitals, made orthogonal by Löwdin's method, and our own script averages over energy, so counts and shares are approximate.", "A shell's centre is the mean energy of the middle 80% of its filled states, over all its element's atoms, and its marks are the means around their 10% and 90% points. Its count includes its share of the bonds, so a formally empty shell has one too.", "Energies are from the Fermi level, and states are counted down to −12 eV, or −17 for Yb 5d, Mo 4d and Al 3p. A shell may have gaps between its marks, so its centre is a mean and needn't be a level. Weight in a distant band can pull a mark far out, and the centre too.", "Densities of states are of both spins, and are converged to about 5%, except beside narrow peaks and in dips. Those at the Fermi level are averaged over about 0.1 eV, so beside a steep edge they take in its tail.", "The rest of the states lies in shells that aren't named, such as most elements' outer s, or in no orbital, as between the atoms. Most metals' empty p shells aren't projected on, so their neighbours' counts and shares take in part of that weight.", "The d shell of Yb is wide enough to take in part of the neighbours' states, so its weight in the filled states and at the Fermi level can be too high.", "These states are calculated without spin–orbit coupling, which would split Yb 4f.", "The remaining notes are on the crystal's structure and ground state.", "r²SCAN binds trivalent Yb too weakly, by about 0.6 eV for each Yb atom beyond its usual error, and divalent YbCl₂ by 0.4, in our tests against measurement. It also puts Yb's filled 4f levels too high, which narrows the gap of a compound of divalent Yb or closes it."], "caution": "The crystal's structure or ground state is in some doubt; see the notes after the results.", "values": {"filled_shells": {"Yb 5d": {"electrons_per_atom": 2.2, "centre_eV": -3.08, "lower_mark_eV": -6.9, "upper_mark_eV": -0.6}, "Yb 4f": {"electrons_per_atom": 13.6, "centre_eV": -0.63, "lower_mark_eV": -1.0, "upper_mark_eV": -0.3}, "Mo 4d": {"electrons_per_atom": 5.4, "centre_eV": -2.18, "lower_mark_eV": -4.6, "upper_mark_eV": -0.6}, "Al 3p": {"electrons_per_atom": 2.1, "centre_eV": -3.09, "lower_mark_eV": -6.6, "upper_mark_eV": -0.9}}, "states_at_the_fermi_level_per_eV_per_atom": 0.99, "mean_states_per_eV_per_atom_in_ranges_from_the_fermi_level": {"−1.5 to 0 eV": 1.9, "−0.3 to 0 eV": 0.99, "0 to 0.3 eV": 0.58, "0 to 1.5 eV": 0.47}, "shares_at_the_fermi_level_percent": {"Yb 4f": 49, "Mo 4d": 34, "Al 3p": 9, "Yb 5d": 5, "the rest": 4}, "states_at_the_fermi_level_per_eV_per_atom_of_its_element": {"Yb 5d": 0.31, "Yb 4f": 3.39, "Mo 4d": 1.16, "Al 3p": 0.15}}, "structure": {"cell": {"a": 6.71, "c": 5.309}, "sites": [["Yb", "2a", 0, 0, 0], ["Mo", "4d", 0, 0.5, 0.25], ["Al", "8h", 0.3051, 0.3051, 0]], "relaxed_in": "r²SCAN", "starting_structure": "a calculated one from the Materials Project"}, "ground_state": {"method": "r²SCAN", "program": "our DFT code", "energy_above_hull_meV_per_atom": 25, "magnetic_order": "antiferromagnetic", "kind_of_order_is_decided_in_this_method": false}, "notes_on_the_results": {"notes": ["Within 1.5 eV of the Fermi level the density of states, per eV and atom and averaged over about 0.1 eV, is highest (5.26) at −0.70 eV. It stays above half of that from −0.83 to −0.53 eV. Within 1.5 eV of the Fermi level it is lowest (0.30) at +0.50 eV.", "The remaining notes are on the crystal's structure and ground state.", "The magnetic order is undecided, since the lowest states are too close to rank with confidence. DFT often gives a metal weak moments that the real one lacks, so this one's may not be real."]}, "run_times": {"this_property": ["Our DFT code, r²SCAN single point with density of states (14 atoms, 256 k-points, 1,372-point k-mesh for the density of states, spin-polarised): 75 s on 16 vCPUs (AMD EPYC)."]}}